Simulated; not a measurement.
{"formula": "NH4LiSO4", "space_group": "Pna2_1", "property": "band gap", "method": {"name": "HSE06, without phonons or spin–orbit coupling, but for the values that name the coupling", "program": "dft"}, "structure": {"cell": {"a": 8.744, "b": 9.087, "c": 5.27}, "sites": [["Li", "4a", 0.1827, 0.0876, 0], ["N", "4a", 0.0037, 0.279, 0.4853], ["H", "4a", 0.0089, 0.8229, 0.9063], ["H", "4a", 0.0305, 0.2682, 0.6732], ["H", "4a", 0.093, 0.333, 0.3957], ["H", "4a", 0.0961, 0.6615, 0.9604], ["S", "4a", 0.203, 0.919, 0.4974], ["O", "4a", 0.035, 0.9091, 0.4973], ["O", "4a", 0.2303, 0.2825, 0.8949], ["O", "4a", 0.2422, 0.4426, 0.2619], ["O", "4a", 0.2479, 0.5461, 0.8393]], "relaxed_in": "r²SCAN", "starting_structure": "a calculated one from the Materials Project"}, "values": {"band_gap_eV": 7.17, "gap_type": "direct", "valence_top_at": "Γ", "conduction_bottom_at": "Γ", "least_direct_gap_eV": 7.17, "band_gap_with_spin_orbit_eV": 7.17}, "ground_state": {"method": "r²SCAN", "program": "dft", "energy_above_hull_meV_per_atom": 0, "band_gap_eV": 5.97, "magnetic_order": "none"}, "notes_on_the_results": {"notes": ["Spin–orbit coupling doesn't change the gap in r²SCAN on this structure, and so is taken not to change HSE06's."], "on_the_method": {"known_error": "In our tests on 19 crystals other than halides to which it gave over 6 eV, HSE06 missed the measured gap, mostly an edge of absorption, by 0.65 eV on average, and was usually too narrow."}}, "run_times": {"this_property": ["HSE06 single point with band energies (44 atoms, 18 k-points, bands at 6 k-points): 27 s on 16 vCPUs (AMD EPYC).", "r²SCAN+SOC single point with band energies (44 atoms, 24 k-points, with a search for the band edges over many further k-points): 2.3 min on 16 vCPUs (AMD EPYC).", "Together these used 44 vCPU-minutes.", "Of these, the runs added for a study of the band edges with spin–orbit coupling (methods run: r²SCAN+SOC) used 37 vCPU-minutes.", "A calculation may also rest on runs that weren't added for it."]}}